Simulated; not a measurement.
{"material": "amorphous As₂₇Te₆₅S₈", "family": "selector and phase-change alloys", "design": {"base": "Te", "second": "As", "second_percent": 27, "third": "S", "third_percent": 8, "fourth": null, "fourth_percent": 0}, "nominal_atomic_percent": {"As": 27.0, "S": 8.0, "Te": 65.0}, "method": "A learned potential (a NEP) cooled 6 melts of about 100 atoms (starting temperature 1200 K) at 0.7 K/ps, under 0.3 GPa, and another, PET-MAD, annealed them. r²SCAN+rVV10 then relaxed each glass's atoms and volume at 0 K. The melts were cooled under a load, which was chosen to bring six trial glasses near their measured densities. So fast a quench leaves more disorder than a real glass has, and the composition may really crystallise or unmix. VASP then calculated the cells in r²SCAN+rVV10 at one k-point, without spin. A cell counts as relaxed if no force is over 0.15 eV/Å. A learned potential proposes how the ions follow a strain or a field, and directions in which it slides are pinned. That can leave one cell's modulus a fifth too high. The moduli are Voigt's averages, an upper bound. Neighbours are counted within 0.4 Å of the sum of their covalent radii but not across four-membered rings, and their means are over the atoms. The mean bond length averages each kind of bond's median. The formation energy is from the elements' crystals and molecules, whose runs had their own cutoff and k-meshes, with no correction. The electrons' responses are plain r²SCAN's. The spectrum is of independent electrons on a finer mesh, with the empty bands raised by HSE06's shift. Tauc's line is fitted where α is 100,000 to 400,000 per cm. The index is at 1550 nm, from that spectrum alone. The index leaves out the defects' absorption, below the Tauc gap or under 0.25 eV in r²SCAN. A nearly gapless cell's index can be a fifth from the others'.", "check_against_measurements": {"summary": "Against measurements on chalcogenide films and glasses, this method's mean error, and its root-mean-square error in a change, were: density 3% low and 4% (32 cases, and 1 with no value); Young's modulus 14% low and 20% (32 cases); index 7% high and 11% (18 cases); dielectric constant κ 4% high and 24% (8 cases, and 2 with no value); Tauc gap 22% low and 29% (27 cases). Over amorphous materials of all sorts, they were 1% high and 2% for 50 bond lengths, and 1% high and 13% for 53 coordination numbers. Between like materials the Tauc gap did no better than predicting no change. There were too few cases to judge dielectric constant κ. No formation energy or thermal conductivity was compared.", "properties": {"density": {"bar": "met", "least_change_taken_as_resolved": "10%"}, "Young's modulus": {"bar": "missed, with an error in a change of 20%, against a bar of 13% and 44% for predicting no change", "least_change_taken_as_resolved": "22%"}, "refractive index": {"bar": "missed, with an error in a change of 11%, against a bar of 3.5% and 22% for predicting no change", "least_change_taken_as_resolved": "13%"}, "mean bond length": {"bar": "missed, with an error in a change of 2.7% among films, against a bar of 2% and 22% for predicting no change", "least_change_taken_as_resolved": "4%"}, "mean coordination number": {"bar": "missed, with an error in a change of 13% (15% among films), against a bar of 10% and 69% for predicting no change", "least_change_taken_as_resolved": "17%"}}, "failed": {"Tauc gap, between like materials": "an error in a change of 29%, against a bar of 9% and 24% for predicting no change"}}, "remarks": ["Tauc's line is fitted to the cells' mean r²SCAN spectrum of independent electrons, raised by that much, where α is 100,000 to 400,000 cm⁻¹."], "density_g_per_cm3": {"mean": 5.328, "standard_error": 0.027, "cells": 6}, "youngs_modulus_gpa": {"mean": 19.652, "standard_error": 0.816, "cells": 6}, "refractive_index": {"mean": 4.461, "standard_error": 0.082, "cells": 4}, "tauc_gap_ev": {"mean": 0.73, "standard_error": 0.014, "cells": 4}, "mean_coordination": {"mean": 2.387, "standard_error": 0.011, "cells": 6}, "mean_bond_length_angstrom": {"mean": 2.672, "standard_error": 0.003, "cells": 6}, "formation_energy_ev_per_atom": {"mean": 0.095, "standard_error": 0.001, "cells": 6}, "reuss_lower_bound_on_youngs_modulus_gpa": 17.887, "neighbours": {"As": {"As": {"number": 0.691, "median_distance_angstrom": 2.505}, "S": {"number": 0.562, "median_distance_angstrom": 2.28}, "Te": {"number": 1.747, "median_distance_angstrom": 2.657}}, "S": {"As": {"number": 1.896, "median_distance_angstrom": 2.28}, "Te": {"number": 0.062, "median_distance_angstrom": 2.465}}, "Te": {"As": {"number": 0.726, "median_distance_angstrom": 2.657}, "Te": {"number": 1.451, "median_distance_angstrom": 2.848}}}, "spectrum": {"note": "Near and below the gap it includes the defect states that so fast a quench leaves.", "photon_energy_ev": [0.2, 0.7, 1.2, 1.7, 2.2, 2.7, 3.2, 3.7], "epsilon_2": [0.0, 7.659, 6.559, 13.646, 17.317, 16.847, 14.985, 12.453]}, "notes_on_the_results": {"remarks": ["Cell 1 gave no response to a field. Its gap in r²SCAN is under 0.25 eV, which is too narrow for a finite field.", "Cell 3 gave no response to a field. Its gap in r²SCAN is under 0.25 eV, which is too narrow for a finite field.", "Cell 4 gave no response to a field. Its gap in r²SCAN is under 0.25 eV, which is too narrow for a finite field.", "HSE06's highest filled and lowest empty levels at Γ, which may be a defect's, lie 0.29, 0.76, 0.34, 0.26 eV apart in the cells. It puts the six levels on each side of the gap 0.29 eV further apart, on average, than r²SCAN does.", "The cells' own indices are 4.495, 4.253, 4.500, 4.653, and those cells' mean density is 5.306 g/cm³.", "These cells' mean spectrum absorbs at the index's wavelength (α is about 50,000 cm⁻¹), so that figure is the real part."]}, "run_times": ["melt and quench on a learned NEP in LAMMPS, and an anneal on PET-MAD-S 1.6, 6 runs (97 to 103 atoms): 1,180 to 1,270 s each on 4 vCPUs (AMD EPYC).", "r²SCAN+rVV10 relaxation in VASP, 6 runs (97 to 103 atoms): 954 to 5,790 s each on 16 vCPUs (AMD EPYC, Intel Xeon).", "r²SCAN response to a field in VASP, with no result, 3 runs: 118 to 137 s each on 16 vCPUs (AMD EPYC).", "r²SCAN+rVV10 elastic constants in VASP, 6 runs (97 to 103 atoms): 1,083 to 2,524 s each on 16 vCPUs (AMD EPYC, Intel Xeon).", "HSE06 levels in VASP, 4 runs (97 to 103 atoms): 234 to 355 s each on 16 vCPUs (AMD EPYC, Intel Xeon).", "r²SCAN optical spectrum in VASP, 4 runs (97 to 103 atoms): 612 to 881 s each on 16 vCPUs (AMD EPYC, Intel Xeon).", "r²SCAN response to a field in VASP (103 atoms): 3,242 s on 16 vCPUs (AMD EPYC).", "r²SCAN+rVV10 force constants in VASP (103 atoms): 845 s on 16 vCPUs (AMD EPYC)."]}